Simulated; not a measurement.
{"formula": "CaAgAlF6", "space_group": "P-31c", "property": "relaxed structure and formation energy", "method": {"name": "r²SCAN", "program": "dft", "known_error": "On oxides and halides in our tests, it missed measured formation enthalpies by 0.07 eV per atom and volumes by 1% on average. Its competing phases and elements may have used any of our builds. Put on one zero, their energies agreed within 0.13 meV per atom in nine of ten, but about one magnetic run in fifty ended in another state."}, "notes": ["A learned potential took the relaxation's first steps, and DFT finished it. No distortion of lower symmetry was looked for, except any that an order of spins or orbitals brings, so the crystal may be unstable against one.", "The hull is built from a list of measured and predicted phases of these elements, in the same method. Most of those were relaxed by a learned potential and then loosely by DFT, which in a few left the potential's cell as it was.", "In our tests the cohesive energies of 22 transition metals missed by 0.4 eV per atom on average, and a compound carries its elements' errors in proportion.", "The formation energy is relative to fcc Ag, fcc Ca, fcc Al and F₂ molecules.", "Our list of phases has no other structure of this formula, so none was compared.", "r²SCAN puts Cu's and Ag's filled d levels too high, so such a compound's gap is typically 1 to 2 eV too narrow, and can close."], "structure": {"cell": {"a": 5.589, "c": 9.226}, "sites": [["Ag", "2b", 0, 0, 0], ["Ca", "2c", "1/3", "2/3", 0.25], ["Al", "2d", "2/3", "1/3", 0.25], ["F", "12i", 0.0593, 0.4028, 0.6401]], "relaxed_in": "r²SCAN", "before_relaxation": {"source": "a calculated one from the Alexandria database", "space_group": "P-31c", "cell": {"a": 5.645, "c": 9.604}, "sites": [["Ag", "2b", 0, 0, 0], ["Ca", "2c", "1/3", "2/3", 0.25], ["Al", "2d", "2/3", "1/3", 0.25], ["F", "12i", 0.0582, 0.4021, 0.6431]]}}, "values": {"formation_energy_eV_per_atom": -3.345, "energy_above_hull_meV_per_atom": 61, "cohesive_energy_eV_per_atom": 4.88, "band_gap_eV": 3.55, "gap_is_direct": true, "least_direct_gap_eV": 3.55, "density_g_per_cm3": 3.84, "volume_Å3_per_atom": 13.87, "magnetic_order": "none", "dimensions_of_bonding": 3, "is_polar": false, "nearest_neighbours_Å": {"Al–F": 1.81, "Ca–F": 2.27, "Ag–F": 2.47}, "neighbours": {"Ag": "6 F at 2.47 Å [AgF₆ octahedron, angles 85 to 95°]", "Ca": "6 F at 2.27 Å", "Al": "6 F at 1.81 Å [AlF₆ octahedron]", "F": "1 Al at 1.81 Å, 1 Ca at 2.27 Å and 1 Ag at 2.47 Å"}, "shortest_distances_of_other_pairs_Å": {"Ca–Al": 3.23, "Ag–Ca": 3.97, "Ag–Al": 3.97}, "lowest_mixture_of_other_formulas": [{"formula": "Ag2AlF5", "space_group": "Immm", "share_of_atoms": 0.444, "formation_energy_eV_per_atom": -2.545, "structure_is_from": "Alexandria"}, {"formula": "CaF2", "space_group": "Fm-3m", "share_of_atoms": 0.333, "formation_energy_eV_per_atom": -4.245, "structure_is_from": "the Materials Project"}, {"formula": "AlF3", "space_group": "R-3c", "share_of_atoms": 0.222, "formation_energy_eV_per_atom": -3.87, "structure_is_from": "the Materials Project"}], "energy_above_that_mixture_meV_per_atom": 61}, "notes_on_the_results": {"notes": ["Through its 6 F, Ag shares corners with 6 Ca and 6 Al. Through its 6 F, Ca shares edges with 3 Al, and corners with 6 Ag. Through its 6 F, Al shares edges with 3 Ca, and corners with 6 Ag.", "No moments survive from a start with parallel spins.", "The band gap is direct, at Γ. The valence bands are as high at M, to within 0.01 eV."]}, "run_times": {"relaxation_and_ground_state": ["The learned potential PET-MAD, first guess at the structure, which DFT may not use (18 atoms): 12 s on 4 vCPUs (AMD EPYC).", "r²SCAN single point (18 atoms, 48 k-points, spin-polarised): 9 s on 4 vCPUs (AMD EPYC).", "r²SCAN relaxation, 2 runs (18 atoms, 48 k-points): 10 s (2 steps) and 12 s (6 steps) on 4 vCPUs (AMD EPYC).", "r²SCAN relaxation (18 atoms, 196 k-points, 2 steps): 8 s on 16 vCPUs (AMD EPYC).", "r²SCAN single point with band energies (18 atoms, 48 k-points, bands at 51 k-points): 8 s on 16 vCPUs (AMD EPYC).", "r²SCAN single point with band energies (18 atoms, 48 k-points, bands at 33 k-points): 16 s on 4 vCPUs (AMD EPYC).", "Together these used 8.2 vCPU-minutes."]}}